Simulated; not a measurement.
{"formula": "CaLaAgTe3", "space_group": "P2_1/m", "property": "point defect", "of": {"defect": "Mg on La's site"}, "method": {"name": "HSE06 supercell at one k-point, with the atoms held where r²SCAN+rVV10 left them after a search in PBEsol, and corrected for its size", "program": "VASP 6.6.1, with our DFT code for the band gap and the permittivities, and pydefect 0.10.1 for the correction"}, "notes": ["Charges from +1 to −1 were calculated, in a supercell of 48 atoms whose images lie 11.7 Å apart. There, at one mean-value k-point, away from Γ, VASP relaxed eight defect structures with PBEsol, and then, with r²SCAN+rVV10, the best at each charge that the defect held. A relaxation stops, often at its first step in the second functional, once it is predicted to gain under 4 meV more in the first or 8 meV in the second, and that gain is counted. One that runs out of steps may have up to 50 meV left. The size correction (after Kumagai and Oba) uses a static permittivity of 12.6 to 17.5 by axis.", "Only the nearest neighbours are listed, so longer bonds may be left out.", "The remaining notes are on the crystal's structure and ground state.", "r²SCAN+rVV10 puts Cu's and Ag's filled d levels too high, so such a compound's gap is typically 0.6 to 1.1 eV too narrow, and can close.", "With spin–orbit coupling a gap in r²SCAN+rVV10 is usually too narrow, so it needn't be nearer the real one than the gap without."], "caution": "Some of these results are doubtful; see the notes after them.", "structure": {"cell": {"a": 8.944, "b": 4.37, "c": 9.805, "beta": 102.97}, "sites": [["Ag", "2e", 0.0803, 0.25, 0.0794], ["Ca", "2e", 0.6685, 0.25, 0.6651], ["La", "2e", 0.1865, 0.25, 0.7419], ["Te", "2e", 0.0867, 0.25, 0.3697], ["Te", "2e", 0.5815, 0.25, 0.3374], ["Te", "2e", 0.7459, 0.25, 0.9963]], "relaxed_in": "r²SCAN+rVV10", "starting_structure": "a calculated one from the Alexandria database"}, "values": {"host_band_gap_eV": 1.25, "stable_charges": [0, -1], "transition_levels": [{"charges": "0/-1", "above_valence_band_eV": null, "below_conduction_band_eV": null}]}, "ground_state": {"method": "r²SCAN+rVV10", "program": "our DFT code", "energy_above_hull_meV_per_atom": 21, "magnetic_order": "none"}, "notes_on_the_results": {"notes": ["VASP then ran HSE06 on two of the defect's structures and on the perfect cell, with the atoms held. Those are the states that were stable in r²SCAN or might become so, and the hybrid hasn't tested any other charge. The valence-band top is the perfect cell's highest level, moved by r²SCAN's step from its k-point to the true top, and the gap of 1.3 eV is HSE06's by our DFT code. These values leave out spin–orbit coupling, which narrows the ground state's gap by 0.20 eV.", "A carrier is widely spread in the hybrid. In so small a cell its exchange with itself and the size correction then make its level too deep, so that isn't settled. In our tests such acceptors came out 0.15 to 0.35 eV deeper than measured.", "As the Fermi level rises through the gap, the defect's charge goes from 0 to −1. (0/−1) isn't settled, and came out 0.11 eV above the valence-band top and 1.14 eV below the conduction-band bottom. No positive state was found to be stable in the gap.", "Counting from the valence-band top, the study from r²SCAN+rVV10's energies, in the same gap, has (0/−1) shallow, about 0.031 eV from the valence-band top by a hydrogen-like model.", "At a charge of −1, it has 5 Te at 2.87 to 3.12 Å, where La had 7 Te at 3.23 to 3.56 Å and 3 Ag at 3.64 to 3.93 Å (of which 3 Ag are now 4.39 to 4.45 Å away and 2 Te are now 4.01 to 4.05 Å away), and lies 0.8 Å off the site. At a charge of 0, with one unpaired electron, it has 5 Te at 2.88 to 3.15 Å, where La had 7 Te at 3.23 to 3.56 Å and 3 Ag at 3.64 to 3.93 Å (of which 3 Ag are now 4.46 to 4.50 Å away and 2 Te are now 4.02 to 4.16 Å away), and lies 0.9 Å off the site.", "At a charge of 0 a carrier has a wide orbital, which in so small a cell gains up to 0.09 eV too much by exchange with itself, so it may be bound that much less.", "Much of the conduction-band bottom lies on La, whose 4f levels r²SCAN+rVV10 misplaces, so the defect's levels are less sure than usual."], "on_the_method": {"known_error": "Only two deep acceptors' levels were checked, which were 0.06 and 0.13 eV deeper than measured."}}, "run_times": {"this_property": ["Our DFT code, r²SCAN single point, 2 runs (12 atoms): 14 s (24 k-points) and 23 s (100 k-points) on 4 vCPUs (AMD EPYC).", "Our DFT code, r²SCAN single point with band energies, 2 runs (12 atoms, 72 k-points): 11 s (bands at 33 k-points) and 19 s (bands at 124 k-points) on 16 vCPUs (AMD EPYC).", "Our DFT code, r²SCAN single point with band energies, 2 runs (12 atoms): 15 s (48 k-points, bands at 4 k-points) and 20 s (72 k-points, bands at 22 k-points) on 4 vCPUs.", "Our DFT code, HSE06 single point with band energies (12 atoms, 48 k-points, bands at 3 k-points): 2.3 min on 32 vCPUs (Intel Xeon).", "Our DFT code, HSE06 single point (12 atoms, 48 k-points): 97 s on 32 vCPUs (Intel Xeon).", "Our DFT code, r²SCAN DFPT Γ-point phonons, permittivity and Born charges with their ground state (12 atoms, 72 k-points, further k-points of its own for the field's response): 1.9 min on 16 vCPUs (AMD EPYC).", "pydefect, finite-size charge corrections, 8 runs: 2 s each on 4 vCPUs, summing to 16 s.", "Its runs, timed or not, include those on the perfect crystal, and the semilocal search for the defect's structures."]}}